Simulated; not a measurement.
{"material": "Tb on BP(001)", "family": "semiconductors under one contact", "design": {"semiconductor": "BP", "face": "(001)", "contact": "Tb"}, "name": "Tb on BP(001)", "semiconductor": "BP", "semiconductor_face": "(001)", "contact": "Tb", "contact_structure": "hcp", "contact_space_group": "P6_3/mmc", "spin": "none, so any magnetic order is left out", "terminating_element": null, "segregated_element": null, "method": "Periodic cells of alternating semiconductor and contact, each with two interfaces and its own orientation of the contact, which takes the strain. The learned potential PET-MAD chose each cell's endings and arrangement. Our DFT code then relaxed all but the semiconductor's middle in r²SCAN (PAW, 480 eV). A barrier joins r²SCAN's Fermi level to the bulk's HSE06 band edges through the electrostatic potential in that middle, with spin–orbit coupling in the valence edge. It and the interface energy are means of the cell's two interfaces. The interface energy is against the bulk semiconductor and the strained contact, whose strain energy is the learned potential's, at the chemical potentials given, which are in the middle of any range that is left free, and against the pure element for any added atoms. That with no reservoir has each cell at the potentials that favour it least, of those that the two crystals allow. A relaxation has settled once its forces are under 0.12 eV/Å and the next step promises under 0.03 eV, or once they are under 0.35 eV/Å and two steps have gained under 0.03 eV.", "check_against_measurements": {"summary": "The calculated electron barriers were compared with 84 published values, for cleanly laid metals and a few silicides on 16 semiconductors, and their difference between two semiconductors under one contact was 0.42 eV off (root mean square), or 0.38 eV without two partly finished cases. Diamond, SiC, GaN and ZnO were then set aside, as their barriers had been 0.6 to 1.2 eV off in separate checks of changing the contact, and on the other eleven it was 0.30 eV off, against 0.58 eV for predicting none, with barriers that were 0.16 eV too low on average, and nearly 0.4 eV on ZnS, ZnTe and CdTe. The difference between two contacts on one III–V crystal was worse than predicting none, and so was that between two nitrides or other such compounds on Si or Ge. On Ge, counting a later comparison, six of the seven contacts that were calculated under 0.35 eV measure 0.49 to 0.60. The ordered alloys, InAs, GaSb, AlSb, AlP, BP, BAs, BeTe, CdSe, the polar faces of CdS, compound contacts on any of these but Si and Ge, hole barriers, interface energies and the effect of changing the face are unchecked.", "properties": {"electron barrier": {"bar": "missed, with an error in a change of 0.42 eV, against a bar of 0.40 and 1.50 for predicting no change, once two partly finished cases are counted", "least_change_taken_as_resolved": "0.45 eV"}}, "failed": {"a barrier's change between two contacts on one III–V crystal": "an error in a change of 0.22 eV, against a bar of 0.40 and 0.17 for predicting no change", "a barrier's change between two nitrides or other such compounds on Si or Ge": "an error in a change of 0.36 eV, against a bar of 0.40 and 0.26 for predicting no change"}}, "known_limit": "Where our DFT code holds a lanthanide's 4f shell in the core, it uses pslibrary's PAW files with an added f projector. That projector was set by agreement with VASP, so a repeat in VASP isn't wholly independent.", "notes": ["the 4f electrons of Tb are held in the core, as for a trivalent atom", "every interface is clean and at 0 K; the search lets the outer 3 to 4 Å of each crystal mix, which for a reactive metal can take up most or all of the contact, as that may be only 11 Å thick", "the search is short and can miss the lowest arrangement, and the barriers have no image lowering or band bending", "the k-mesh is shifted to leave out the zone's centre, so states at a band's very edge aren't sampled; a negative barrier means that the Fermi level lies in the band, and its size is rough", "VASP supplied the band edges' small steps from the k-mesh to the true extrema, and the spin–orbit shift", "the learned potential was given Y in place of Tb"], "caution": "Some of these results are doubtful; see the notes after them.", "electron_barrier_eV": 1.04, "hole_barrier_eV": 0.91, "hse06_band_gap_eV": 1.95, "interface_energy_J_per_m2": -2.32, "interface_energy_with_no_reservoir_J_per_m2": -1.56, "values_are": "means over the cells", "cells_without_a_result": 0, "barrier_standard_error_eV": 0.14, "barrier_standard_error_is": "from the 0.14 eV by which such a contact's cells usually scatter", "chemical_potentials_against_the_elements_eV": {"B": -0.48, "P": -0.48, "Tb": 0.0}, "cells": [{"contact_face": "(10-10)", "contact_strains_percent": [6.8, -6.5], "area_angstrom2": 41.1, "formula": "B36P44Tb17", "electron_barrier_eV": 1.04, "hole_barrier_eV": 0.91, "interface_energy_J_per_m2": -2.32, "rough_electron_barriers_at_the_semiconductors_upper_and_lower_faces_from_the_field_in_its_middle_eV": [1.11, 0.96], "k_mesh": [6, 4, 1], "largest_force_eV_per_angstrom": 0.092, "relaxation_settled": true, "thickest_mixed_layer_angstrom": 1.9, "contact_atoms": 17, "contact_atoms_over_3.6_angstrom_from_the_semiconductors": 4, "structure_from_the_learned_potential": {"lattice_angstrom": [[-6.409, 0.0, 0.0], [-3.205, -6.409, 0.0], [2.378, 3.282, 37.023]], "species": ["Tb", "Tb", "P", "P", "Tb", "Tb", "Tb", "P", "P", "P", "P", "B", "B", "B", "B", "P", "P", "P", "P", "B", "B", "B", "B", "P", "P", "P", "P", "B", "B", "B", "B", "P", "P", "P", "P", "B", "B", "B", "B", "P", "P", "P", "P", "B", "B", "B", "B", "P", "P", "P", "P", "B", "B", "B", "B", "P", "P", "P", "P", "B", "B", "B", "B", "P", "P", "P", "P", "B", "B", "B", "B", "P", "P", "P", "P", "B", "B", "B", "B", "P", "P", "P", "P", "Tb", "Tb", "Tb", "P", "P", "Tb", "Tb", "Tb", "Tb", "Tb", "Tb", "Tb", "Tb", "Tb"], "cartesian_positions_angstrom": [[-8.612, -6.271, -15.28], [-3.202, -2.776, -15.016], [-1.248, -0.855, -13.96], [-7.222, -4.621, -13.708], [-3.404, -0.669, -12.162], [-3.461, -4.91, -12.202], [-6.559, -2.495, -12.122], [-1.545, -0.166, -10.295], [-4.681, -3.074, -10.323], [-8.08, -5.953, -10.135], [-8.064, -3.648, -10.142], [-6.347, -3.232, -9.144], [-6.375, -6.389, -9.12], [-3.24, -6.371, -9.034], [-3.218, -3.236, -9.033], [-6.401, -1.618, -7.981], [-3.204, -1.591, -7.971], [-6.341, -4.805, -7.95], [-3.264, -4.804, -7.872], [-1.597, -1.592, -6.829], [-4.805, -1.613, -6.823], [-7.999, -4.805, -6.829], [-4.816, -4.805, -6.741], [-4.811, -3.194, -5.652], [-1.599, -3.199, -5.685], [-1.602, -0.011, -5.656], [-4.801, -0.002, -5.684], [-3.198, -6.411, -4.535], [-6.411, -6.416, -4.532], [-6.414, -3.198, -4.531], [-3.199, -3.202, -4.535], [-3.205, -4.807, -3.399], [-6.409, -4.807, -3.399], [-6.409, -1.602, -3.399], [-3.205, -1.602, -3.399], [-4.807, -1.602, -2.266], [-1.602, -1.602, -2.266], [-4.807, -4.807, -2.266], [-8.012, -4.807, -2.266], [-4.807, 0.0, -1.133], [-1.602, 0.0, -1.133], [-4.807, -3.205, -1.133], [-1.602, -3.205, -1.133], [-3.205, -3.205, 0.0], [-6.409, -3.205, 0.0], [0.0, 0.0, 0.0], [-3.205, 0.0, 0.0], [-3.205, -1.602, 1.133], [-6.409, -1.602, 1.133], [-3.205, -4.807, 1.133], [-6.409, -4.807, 1.133], [-8.012, -4.807, 2.266], [-4.807, -4.807, 2.266], [-4.807, -1.602, 2.266], [-1.602, -1.602, 2.266], [-1.602, -3.205, 3.399], [-4.807, -3.205, 3.399], [-4.807, 0.0, 3.399], [-1.602, 0.0, 3.399], [-3.204, -0.002, 4.534], [-0.0, -0.001, 4.535], [-3.205, -3.203, 4.534], [-6.409, -3.202, 4.533], [-6.411, -4.806, 5.663], [-3.204, -4.806, 5.667], [-3.206, -1.605, 5.675], [-6.412, -1.603, 5.674], [-4.811, -4.806, 6.795], [-8.009, -4.805, 6.801], [-4.81, -1.602, 6.813], [-1.604, -1.61, 6.814], [-4.813, -6.406, 7.923], [-4.814, -3.211, 7.934], [-8.01, -6.396, 7.942], [-8.009, -3.221, 7.959], [-3.22, -6.398, 9.057], [-6.398, -6.405, 9.078], [-3.224, -3.218, 9.076], [-6.396, -3.212, 9.102], [-3.202, -1.611, 10.193], [-6.422, -1.573, 10.196], [-3.23, -4.818, 10.253], [-6.408, -4.827, 10.294], [-4.841, -2.883, 12.048], [-1.659, -0.521, 12.181], [-8.1, -4.958, 12.512], [-7.003, -2.733, 13.731], [-3.796, -0.61, 14.02], [-2.885, -2.939, 15.128], [-6.235, -0.592, 15.391], [-5.942, -4.736, 15.376], [-8.363, -4.408, 18.08], [-3.593, -1.008, 17.772], [-6.816, -1.186, 18.856], [-5.095, -4.366, 18.792], [-7.463, -5.943, 21.043], [-3.004, -2.527, 20.985]]}, "structure_relaxed_in_r2scan": {"lattice_angstrom": [[-6.409, 0.0, 0.0], [-3.205, -6.409, 0.0], [2.235, 3.236, 36.843]], "species": ["Tb", "Tb", "P", "P", "Tb", "Tb", "Tb", "P", "P", "P", "P", "B", "B", "B", "B", "P", "P", "P", "P", "B", "B", "B", "B", "P", "P", "P", "P", "B", "B", "B", "B", "P", "P", "P", "P", "B", "B", "B", "B", "P", "P", "P", "P", "B", "B", "B", "B", "P", "P", "P", "P", "B", "B", "B", "B", "P", "P", "P", "P", "B", "B", "B", "B", "P", "P", "P", "P", "B", "B", "B", "B", "P", "P", "P", "P", "B", "B", "B", "B", "P", "P", "P", "P", "Tb", "Tb", "Tb", "P", "P", "Tb", "Tb", "Tb", "Tb", "Tb", "Tb", "Tb", "Tb", "Tb"], "cartesian_positions_angstrom": [[-8.479, -6.202, -15.23], [-2.836, -2.779, -15.086], [-1.084, -0.715, -13.894], [-7.124, -4.523, -13.645], [-3.391, -0.64, -12.261], [-3.51, -4.781, -12.262], [-6.613, -2.376, -11.987], [-1.565, -0.144, -10.308], [-4.707, -3.076, -10.291], [-8.089, -5.997, -10.144], [-8.079, -3.666, -10.111], [-6.362, -3.233, -9.136], [-6.38, -6.398, -9.138], [-3.249, -6.391, -9.055], [-3.226, -3.238, -9.03], [-6.413, -1.619, -7.978], [-3.205, -1.594, -7.971], [-6.362, -4.815, -7.957], [-3.272, -4.818, -7.885], [-1.603, -1.597, -6.824], [-4.81, -1.613, -6.826], [-8.011, -4.812, -6.832], [-4.828, -4.814, -6.753], [-4.815, -3.198, -5.661], [-1.605, -3.206, -5.687], [-1.607, -0.014, -5.658], [-4.807, -0.005, -5.686], [-3.203, -6.411, -4.536], [-6.415, -6.416, -4.533], [-6.416, -3.2, -4.534], [-3.205, -3.204, -4.537], [-3.205, -4.807, -3.399], [-6.409, -4.807, -3.399], [-6.409, -1.602, -3.399], [-3.205, -1.602, -3.399], [-4.807, -1.602, -2.266], [-1.602, -1.602, -2.266], [-4.807, -4.807, -2.266], [-8.012, -4.807, -2.266], [-4.807, 0.0, -1.133], [-1.602, 0.0, -1.133], [-4.807, -3.205, -1.133], [-1.602, -3.205, -1.133], [-3.205, -3.205, 0.0], [-6.409, -3.205, 0.0], [0.0, 0.0, 0.0], [-3.205, 0.0, 0.0], [-3.205, -1.602, 1.133], [-6.409, -1.602, 1.133], [-3.205, -4.807, 1.133], [-6.409, -4.807, 1.133], [-8.012, -4.807, 2.266], [-4.807, -4.807, 2.266], [-4.807, -1.602, 2.266], [-1.602, -1.602, 2.266], [-1.602, -3.205, 3.399], [-4.807, -3.205, 3.399], [-4.807, 0.0, 3.399], [-1.602, 0.0, 3.399], [-3.203, -0.001, 4.54], [-0.0, -0.0, 4.54], [-3.205, -3.205, 4.538], [-6.407, -3.203, 4.536], [-6.407, -4.804, 5.668], [-3.202, -4.805, 5.673], [-3.205, -1.606, 5.678], [-6.408, -1.604, 5.679], [-4.806, -4.804, 6.801], [-8.004, -4.803, 6.813], [-4.806, -1.593, 6.822], [-1.602, -1.616, 6.821], [-4.807, -6.411, 7.922], [-4.81, -3.204, 7.936], [-8.008, -6.386, 7.956], [-8.01, -3.225, 7.976], [-3.221, -6.399, 9.074], [-6.38, -6.398, 9.094], [-3.228, -3.216, 9.105], [-6.382, -3.211, 9.122], [-3.219, -1.596, 10.199], [-6.418, -1.577, 10.199], [-3.311, -4.822, 10.252], [-6.352, -4.822, 10.277], [-4.839, -2.811, 12.058], [-1.65, -0.523, 12.156], [-8.062, -4.929, 12.438], [-6.992, -2.715, 13.741], [-3.799, -0.631, 13.938], [-2.865, -2.927, 15.144], [-6.216, -0.526, 15.296], [-5.958, -4.777, 15.335], [-8.442, -4.544, 18.064], [-3.709, -0.937, 17.719], [-6.954, -1.362, 18.601], [-5.103, -4.416, 18.631], [-7.208, -5.86, 21.072], [-3.064, -2.521, 20.848]]}}], "notes_on_the_results": {"notes": ["in cell 1 the two interfaces together are rich in the semiconductor's anions, as the search could choose among a face's endings and add atoms; a real contact with fewer to draw on could have another barrier", "in its cell the two crystals have mixed, so the interface isn't abrupt: the barrier there is that of the mixed layer found, and not of the contact's own crystal and face, and the interface energy includes the heat of that reaction, as far as this thin cell and short search let it go", "the search could add or remove atoms at the chemical potentials given, as if from a reservoir, and the interface energy includes what that gained; had the two crystals been their only source, with pure elements left over, the same cells would give −1.56 J/m², or less if those elements reacted in turn"]}, "run_times": ["structure search with the learned potential PET-MAD, 4 runs (97 to 170 atoms): 354 to 619 s each on 16 vCPUs (Intel Xeon).", "r²SCAN relaxation in our DFT code (97 atoms): 55 s on 16 vCPUs (AMD EPYC).", "r²SCAN single point in our DFT code (97 atoms): 169 s on 16 vCPUs (AMD EPYC)."]}